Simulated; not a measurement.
{"formula": "ZrAl3", "space_group": "Pmmn", "property": "Bader charges", "method": {"name": "r²SCAN, with Bader's analysis of the density", "program": "our DFT code", "known_error": "In our tests on over 100 crystals, our DFT code's and VASP's mean charges of an element differed by 0.01 e in the median, and by about 0.3 e at most, in perchlorates, where our DFT code's match a calculation with all the electrons."}, "notes": ["Sites are numbered by element in the order of the structure's list, and are given only where an element's atoms differ by 0.05 e or more.", "A Bader charge is not an oxidation state: in a salt it's usually smaller, and in an alloy it also counts how the atoms share the space.", "Our own script averages the atoms' charges, and gives any maximum of the density on a bond between two like atoms of a non-metal or metalloid to those atoms.", "Electrons between the atoms, as in an electride, count as an atom's unless the density has a maximum there."], "values": {"mean_charges_e": {"Zr": 0.91, "Al": -0.3}, "charges_of_unlike_sites_e": {"Al1": -0.37, "Al2": -0.29, "Al3": -0.48, "Al4": -0.21}, "mean_basin_volumes_Å3": {"Zr": 16.5, "Al": 17.6}}, "structure": {"origin_choice": 2, "cell": {"a": 5.621, "b": 13.893, "c": 5.332}, "sites": [["Zr", "2a", 0.25, 0.25, 0.0904], ["Zr", "4e", 0.25, 0.5909, 0.6467], ["Al", "2b", 0.25, 0.75, 0.9972], ["Al", "4e", 0.25, 0.0813, 0.3665], ["Al", "4f", 0.0155, 0.25, 0.5764], ["Al", "8g", 0.0023, 0.0826, 0.8583]], "relaxed_in": "r²SCAN", "starting_structure": "a calculated one from the Alexandria database"}, "ground_state": {"method": "r²SCAN", "program": "our DFT code", "energy_above_hull_meV_per_atom": 43, "magnetic_order": "none"}, "notes_on_the_results": {"notes": ["The remaining notes are on the crystal's structure and ground state.", "The crystal lies 43 meV per atom above another structure of this formula, a measured one (COD 2100751) in space group I4/mmm."]}, "run_times": {"this_property": ["Our DFT code, r²SCAN single point with Bader charges (24 atoms, 240 k-points): 16 s on 16 vCPUs (Intel Xeon)."]}}